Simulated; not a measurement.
{"material": "ZnO with Mg on 50% of the cation sites, as a (0001) film at 0% biaxial strain", "series": ["ZnO with n Mg on cation sites, in a cell of 48 formula units, as a film at 0% strain: the number n changes", "ZnO with 24 Mg on cation sites, in a cell of 48 formula units, as a film: the strain changes"], "method": "Plane-wave PAW DFT in our DFT code, with static nuclei, in a neutral periodic cell of 48 formula units, Zn24Mg24O48. Structures were searched with the learned potential PET-MAD, which also proposed the steps, and relaxed on r²SCAN+rVV10's forces at the k-point (¼, ¼, ¼). Values in r²SCAN, PBEsol and LDA are each relaxed again in that functional, on its own lattice, and HSE06's are single points on the r²SCAN+rVV10 structures. Energies, gaps and charges are taken on four k-points that include Γ, after a search for lower electronic states, which also tries spin in the main method, and in the others if the gap is narrow. A gap is between the last filled and the first empty level there, a defect's included. The smooth cutoff is centred at 570 eV, or 510 eV in HSE06. The film is a bulk cell with no surfaces, whose plane is held at this strain from the same composition's stress-free wurtzite phase (positive is tensile). Its height is free. The cations are in one fixed quasi-random arrangement. Coordinations are Hoppe's effective ones, with their weighted bond lengths. The dopants' and vacancies' sites aren't searched again in the reversed state, so it can differ in energy. Uniform reversal is a climbing elastic band on which the columns of atoms along c are held in step. The atoms are otherwise free. A barrier is its top over the starting state. That top wasn't tested for a second unstable direction, so a lower way may lie beside it. The polarisation is half the charge that a reversal moves along c, by Berry phases. Those phases, and the images' and the reversed state's energies, are at (¼, ¼, ¼). The steepest slope is the field along c at which the band's own path would run downhill throughout. Nothing is relaxed in a field, so it only estimates the intrinsic coercive field. Real films switch by nuclei and moving walls, at lower fields. The free path holds no atoms, and its barrier depends on the cell's size. It was searched with PET-MAD, on which its way between the saddles rests. The other methods have only the saddle that is highest in the main one.", "known_errors": ["The checks against measurements give mean differences, for r²SCAN+rVV10 unless another method is named. Our marks were set beforehand. A value's is in brackets, and changes between compositions or stresses have to be within 50% of their size, with 80% going the right way.", "The polarisation, against the remanent one of AlScN, AlBN, AlYN, AlGdN, GaScN and ZnMgO films: 7% off on 15 values (mark 10%); the changes are 37% off; 6 of 6 go the right way. This met our marks.", "The steepest slope of a uniform reversal's energy against its polarisation, in stress-free cells, against alloy films' coercive fields: 4.0 times as large on 9 values (mark 50%). This missed our marks. In clamped AlScN it's 6 times. Films switch by nuclei and moving walls.", "That slope's relative changes, against those of coercive fields: the changes are 39% off; 12 of 14 go the right way. This met our marks.", "Barriers have no measured values. Other dopants weren't checked, nor the effects of vacancies.", "VASP's r²SCAN+rVV10 differs by 1% on 6 barriers (of 228 meV per formula unit on average).", "In undoped crystals, on 24 barriers (of 409 meV per formula unit on average), the differences from the RPA are 3% for r²SCAN+rVV10, 4% for r²SCAN, 8% for PBEsol, 4% for LDA and 2% for HSE06.", "The free path is searched twice, the second time harder, and the lower sound one is kept. ", "Our DFT code warns that the Berry phases' mesh is coarse, but 2×2×4 k-points changed 7 polarisations by 0.2% at most.", "Another quasi-random arrangement of the dopants changed 12 uniform barriers by 4% on average, and 19 meV per formula unit at most."], "starting_state": {"r²SCAN+rVV10": {"a_A": 3.247, "c_A": 5.133, "c_over_a": 1.581, "mean_u": 0.3854, "least_and_most_buckling_of_a_column_A": [0.58, 0.59], "volume_per_cation_site_A3": 23.44, "by_element": {"Zn": {"coordination": 4.0, "bond_A": 1.974, "bader_charge_e": 1.27}, "Mg": {"coordination": 4.0, "bond_A": 1.963, "bader_charge_e": 1.73}, "O": {"coordination": 4.0, "bond_A": 1.968, "bader_charge_e": -1.5}}, "mean_stress_in_the_plane_GPa": 0.0}, "gap_eV": {"r²SCAN+rVV10": 2.44, "HSE06": 3.71}}, "uniform_reversal": {"by the layered hexagonal structure": {"motion": "Each buckled layer flattens, and buckles the other way.", "barrier_meV_per_formula_unit": {"r²SCAN+rVV10": 170.8, "r²SCAN": 177.3, "PBEsol": 170.8, "LDA": 177.2, "HSE06": 206.7}, "polarisation_uC_per_cm2": {"r²SCAN+rVV10": 80.6, "r²SCAN": 80.5, "PBEsol": 80.6, "LDA": 82.6}, "steepest_slope_as_a_field_there_and_back_MV_per_cm": {"r²SCAN+rVV10": [21.8, 21.9], "r²SCAN": [22.3, 22.4], "PBEsol": [21.0, 21.1], "LDA": [22.6, 22.9]}, "reversed_state's_energy_meV_per_formula_unit": {"r²SCAN+rVV10": 0.0, "r²SCAN": 0.0, "PBEsol": 0.0, "LDA": 0.0}, "r²SCAN+rVV10": {"anions'_mean_travel_against_the_cations_A": 1.177, "effective_charge_of_an_anion_over_that_travel_e": -2.0, "images": {"charge_switched_uC_per_cm2": [0.0, 5.8, 13.9, 25.2, 40.3, 59.4, 80.7, 102.0, 121.1, 136.2, 147.2, 155.4, 161.2], "energy_meV_per_formula_unit": [0.0, 9.2, 33.3, 68.8, 112.1, 153.2, 170.9, 153.1, 111.9, 68.6, 33.3, 9.1, 0.0], "largest_force_left_eV_per_A": 0.03}}, "top": {"r²SCAN+rVV10": {"a_A": 3.247, "c_A": 4.585, "c_over_a": 1.412, "mean_u": 0.5001, "least_and_most_buckling_of_a_column_A": [0.0, 0.0], "volume_per_cation_site_A3": 20.93, "by_element": {"Zn": {"coordination": 3.4, "bond_A": 1.895, "bader_charge_e": 1.29}, "Mg": {"coordination": 3.9, "bond_A": 1.92, "bader_charge_e": 1.74}, "O": {"coordination": 3.6, "bond_A": 1.908, "bader_charge_e": -1.51}}, "mean_stress_in_the_plane_GPa": -22.6}, "gap_eV": {"r²SCAN+rVV10": 2.79, "HSE06": 4.08}}}}, "lowest_free_path_found": {"search": "PET-MAD relaxed 10 paths, towards 1 reversed state. The one that was kept, by its r²SCAN+rVV10 top, began as the route by the layered hexagonal structure, taken by single columns. It has 21 high summits in PET-MAD, of which r²SCAN+rVV10 refined 1.", "barrier_meV_per_formula_unit": {"r²SCAN+rVV10": 58.1, "r²SCAN": 54.0, "PBEsol": 52.6, "LDA": 58.4, "HSE06": 50.6}, "r²SCAN+rVV10": {"barrier_eV_per_cell": 2.79, "barrier_over_the_lowest_uniform_one": 0.34, "columns_at_the_top": {"under a fifth of the way": 8, "on their way": 1, "over four fifths of the way": 15}}, "top": {"r²SCAN+rVV10": {"a_A": 3.247, "c_A": 5.209, "c_over_a": 1.604, "mean_u": 0.5365, "least_and_most_buckling_of_a_column_A": [-0.64, 0.64], "volume_per_cation_site_A3": 23.78, "by_element": {"Zn": {"coordination": 3.9, "bond_A": 1.965, "bader_charge_e": 1.27}, "Mg": {"coordination": 4.0, "bond_A": 1.955, "bader_charge_e": 1.73}, "O": {"coordination": 3.9, "bond_A": 1.96, "bader_charge_e": -1.5}}, "mean_stress_in_the_plane_GPa": -1.3}, "gap_eV": {"r²SCAN+rVV10": 2.43, "HSE06": 3.72}}}, "changes": {"from": "ZnO with Mg on 50% of the cation sites, stress-free", "the barrier to uniform reversal by the layered hexagonal structure, in meV per formula unit": {"r²SCAN+rVV10": 139.8, "r²SCAN": 139.7, "PBEsol": 135.4, "LDA": 145.5, "HSE06": 161.3, "methods_agree_on_the_sign": "yes"}, "the barrier on the lowest free path found, in meV per formula unit": {"r²SCAN+rVV10": 27.1, "r²SCAN": 16.5, "PBEsol": 17.3, "LDA": 26.8, "HSE06": 5.4, "methods_agree_on_the_sign": "yes", "note": "The two paths differ in kind, as only one has its rows in step at its top."}, "the polarisation that reverses by the layered hexagonal structure, in μC/cm²": {"r²SCAN+rVV10": 0.0, "r²SCAN": -0.1, "PBEsol": 0.0, "LDA": -0.1, "methods_agree_on_the_sign": "too close to tell"}}, "r²SCAN+rVV10_structure_at_the_top_by_the_layered_hexagonal_structure": {"cell_A": [[9.742, 0.0, 0.0], [0.0, 11.249, 0.0], [0.0, 0.0, 9.17]], "fractional_positions": {"Zn": "0.9990 0.9994 0.9720; 0.1676 0.2498 0.9730; 0.9996 0.9991 0.4722; 0.1662 0.2504 0.4702; 0.9988 0.1673 0.7215; 0.1677 0.4158 0.7225; 0.0013 0.6648 0.2179; 0.9998 0.4988 0.4701; 0.0008 0.6646 0.7266; 0.3335 0.1691 0.2201; 0.5011 0.4171 0.2197; 0.5008 0.2512 0.4721; 0.4993 0.9171 0.2191; 0.4991 0.9174 0.7233; 0.8312 0.2491 0.9755; 0.6662 0.9983 0.4711; 0.8316 0.2491 0.4644; 0.6656 0.1661 0.7218; 0.8327 0.4159 0.7220; 0.6664 0.5018 0.9726; 0.8338 0.9160 0.2204; 0.6668 0.5015 0.4690; 0.8348 0.7486 0.4719; 0.6688 0.6676 0.7219", "Mg": "0.9987 0.1659 0.2221; 0.1675 0.4154 0.2203; 0.0004 0.4980 0.9749; 0.1659 0.7499 0.9717; 0.1653 0.9172 0.2231; 0.1655 0.7492 0.4718; 0.1649 0.9178 0.7205; 0.3333 0.0013 0.9699; 0.5009 0.2519 0.9675; 0.3340 0.0023 0.4731; 0.3339 0.1679 0.7227; 0.5024 0.4175 0.7222; 0.3340 0.5004 0.9708; 0.4997 0.7504 0.9727; 0.3332 0.6664 0.2228; 0.3340 0.4997 0.4717; 0.5005 0.7513 0.4696; 0.3324 0.6668 0.7199; 0.6666 0.9990 0.9709; 0.6662 0.1660 0.2167; 0.8319 0.4161 0.2202; 0.8357 0.7489 0.9717; 0.6672 0.6677 0.2200; 0.8336 0.9172 0.7253", "O": "0.9985 0.9986 0.2246; 0.1670 0.2481 0.2244; 0.9994 0.1660 0.4598; 0.1667 0.4180 0.4574; 0.0004 0.0021 0.7198; 0.1643 0.2506 0.7188; 0.9997 0.1669 0.9838; 0.1694 0.4162 0.9855; 0.9996 0.4987 0.2095; 0.1676 0.7504 0.2245; 0.9997 0.6648 0.4754; 0.1683 0.9163 0.4696; 0.0004 0.4965 0.7356; 0.1668 0.7514 0.7191; 0.0023 0.6650 0.9694; 0.1676 0.9167 0.9741; 0.3320 0.0025 0.2241; 0.4987 0.2516 0.2069; 0.3349 0.1687 0.4873; 0.5004 0.4164 0.4876; 0.3313 0.9998 0.7191; 0.5024 0.2504 0.7329; 0.3338 0.1669 0.9556; 0.5002 0.4192 0.9545; 0.3354 0.5003 0.2240; 0.4982 0.7502 0.2232; 0.3337 0.6668 0.4731; 0.4994 0.9176 0.4716; 0.3322 0.5002 0.7186; 0.5011 0.7487 0.7191; 0.3329 0.6670 0.9697; 0.4980 0.9164 0.9709; 0.6679 0.9978 0.2095; 0.8326 0.2498 0.2242; 0.6637 0.1644 0.4539; 0.8339 0.4168 0.4614; 0.6660 0.0010 0.7326; 0.8317 0.2496 0.7156; 0.6657 0.1657 0.9846; 0.8316 0.4159 0.9809; 0.6653 0.5001 0.2252; 0.8358 0.7507 0.2104; 0.6674 0.6691 0.4557; 0.8319 0.9150 0.4897; 0.6696 0.5023 0.7164; 0.8340 0.7491 0.7334; 0.6662 0.6683 0.9861; 0.8337 0.9159 0.9562"}}, "run_times": ["one route's r²SCAN+rVV10 relaxations and elastic bands in our DFT code, with starts and steps from PET-MAD (96 atoms): 408 s on 8 vCPUs (AMD EPYC).", "a search for paths with PET-MAD, and its r²SCAN+rVV10 saddles in our DFT code, 2 runs (96 atoms): 2,021 to 3,006 s each on 16 vCPUs (AMD EPYC).", "r²SCAN+rVV10 single points in our DFT code, with a search for lower electronic states and Bader charges (96 atoms): 598 s on 16 vCPUs (Intel Xeon).", "the phases, bands and saddle relaxed again in r²SCAN, in our DFT code, with steps from PET-MAD (96 atoms): 393 s on 8 vCPUs (AMD EPYC).", "r²SCAN single points in our DFT code, with a search for lower electronic states (96 atoms): 174 s on 16 vCPUs (Intel Xeon).", "the phases, bands and saddle relaxed again in PBEsol, in our DFT code, with steps from PET-MAD (96 atoms): 658 s on 8 vCPUs (Intel Xeon).", "PBEsol single points in our DFT code, with a search for lower electronic states (96 atoms): 64 s on 16 vCPUs (Intel Xeon).", "the phases, bands and saddle relaxed again in LDA, in our DFT code, with steps from PET-MAD (96 atoms): 300 s on 8 vCPUs (AMD EPYC).", "LDA single points in our DFT code, with a search for lower electronic states (96 atoms): 53 s on 16 vCPUs (Intel Xeon).", "HSE06 single points in our DFT code, with a search for lower electronic states (96 atoms): 2,070 s on 16 vCPUs (Intel Xeon).", "r²SCAN+rVV10 single points in our DFT code, with a search for lower electronic states and Berry phases (96 atoms): 107 s on 16 vCPUs (AMD EPYC).", "r²SCAN single points in our DFT code, with a search for lower electronic states and Berry phases (96 atoms): 82 s on 16 vCPUs (AMD EPYC).", "PBEsol single points in our DFT code, with a search for lower electronic states and Berry phases (96 atoms): 67 s on 16 vCPUs (AMD EPYC).", "LDA single points in our DFT code, with a search for lower electronic states and Berry phases (96 atoms): 62 s on 16 vCPUs (AMD EPYC)."]}